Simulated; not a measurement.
{"material": "ZrO2 with Si on 6.25% of the cation sites, with the dopants in quasi-random arrangement 2, stress-free", "series": ["ZrO2 with 2 Si on cation sites, in a cell of 32 formula units, stress-free: the dopants' arrangement changes", "ZrO2 with 2 X on cation sites, in a cell of 32 formula units, with the dopants in quasi-random arrangement 2, stress-free: the element X changes", "ZrO2 with n Si on cation sites, in a cell of 32 formula units, with the dopants in quasi-random arrangement 2, stress-free: the number n changes"], "method": "Plane-wave PAW DFT in our DFT code, with static nuclei, in a neutral periodic cell of 32 formula units, Zr30Si2O64. Structures were searched with the learned potential PET-MAD, which also proposed the steps, and relaxed on r²SCAN+rVV10's forces at the k-point (¼, ¼, ¼). Values in r²SCAN, PBEsol and LDA are each relaxed again in that functional, on its own lattice, and HSE06's are single points on the r²SCAN+rVV10 structures. Energies, gaps and charges are taken on four k-points that include Γ, after a search for lower electronic states, which also tries spin in the main method, and in the others if the gap is narrow. A gap is between the last filled and the first empty level there, a defect's included. The smooth cutoff is centred at 570 eV, or 510 eV in HSE06. The cell's edges are free and its angles held. The polar phase's long axis is a, its polar and spacer layers alternate along b, and its polar axis is c. Space groups are those of the pure oxides. The starting state was tested for a plateau by relaxing its atoms further, towards 0.001 eV/Å, and then its cell if they moved, and any fall of over 0.5 meV per formula unit was kept. The reversed states and any minimum on a route weren't tested so. The cations are in one fixed quasi-random arrangement. Coordinations are Hoppe's effective ones, with their weighted bond lengths. The dopants' and vacancies' sites aren't searched again in the reversed state, so it can differ in energy. Uniform reversal is a climbing elastic band on which the rows of anions along c are held in step, as is the ions' net shift along a and b. The atoms are otherwise free. A barrier is its top over the starting state. That top wasn't tested for a second unstable direction, so a lower way may lie beside it. The polarisation is half the charge that a reversal moves along c, by Berry phases. Those phases, and the images' and the reversed state's energies, are at (¼, ¼, ¼). The steepest slope is the field along c at which the band's own path would run downhill throughout. Nothing is relaxed in a field, so it only estimates the intrinsic coercive field. Real films switch by nuclei and moving walls, at lower fields. The free path holds no atoms, and its barrier depends on the cell's size. It was searched with PET-MAD, on which its way between the saddles rests. The other methods have only the saddle that is highest in the main one.", "known_errors": ["The checks against measurements give mean differences, for r²SCAN+rVV10 unless another method is named. Our marks were set beforehand. A value's is in brackets, and changes between compositions or stresses have to be within 50% of their size, with 80% going the right way.", "The polarisation by the tetragonal route, against spontaneous ones inferred from Y-doped HfO2 films: 12% off on 3 values (mark 20%). This met our marks.", "That polarisation, against √3 times the remanent one of (111) HfO2 films with Ce, Y or Zr: 2.1 times as large on 5 values (mark 20%); the changes are 46% off; 2 of 2 go the right way. This missed our marks. A remanent value counts only the part of a film that is polar and switches.", "The steepest slope of a uniform reversal's energy against its polarisation, on the route where it's least, against the coercive fields along c of (111) HfO2 films with Ce, Y or Zr: 7.7 times as large on 5 values (mark 50%). This missed our marks. Films switch by nuclei and moving walls.", "Barriers have no measured values. Other dopants weren't checked, nor the effects of vacancies or strain.", "VASP's r²SCAN+rVV10 differs by 4% on 22 barriers (of 74 meV per formula unit on average).", "In undoped crystals, on 24 barriers (of 106 meV per formula unit on average), the differences from the RPA are 5% for r²SCAN+rVV10, 7% for r²SCAN, 5% for PBEsol, 9% for LDA and 12% for HSE06.", "The free path is searched twice, the second time harder, and the lower sound one is kept. ", "Our DFT code warns that the Berry phases' mesh is coarse, but 2×2×4 k-points changed 15 polarisations by 0.3% at most.", "Another quasi-random arrangement of the dopants changed 48 uniform barriers by 11% on average, and 37 meV per formula unit at most."], "doubts": ["Some of these results are doubtful; see the notes after them."], "starting_state": {"r²SCAN+rVV10": {"a_b_c_A": [5.267, 5.045, 5.072], "volume_per_cation_site_A3": 33.69, "by_element": {"Si": {"coordination": 4.8, "bond_A": 1.758, "bader_charge_e": 3.29}, "Zr": {"coordination": 6.5, "bond_A": 2.136, "bader_charge_e": 2.69}, "O": {"coordination": 3.1, "bond_A": 2.088, "bader_charge_e": -1.36}}, "mean_anion_shifts_from_fluorite_A": {"tetragonal_along_a": 0.376, "polar_along_c": 0.199, "antipolar_along_c": 0.258}}, "gap_eV": {"r²SCAN+rVV10": 4.23, "HSE06": 5.34}}, "uniform_reversal": {"by the tetragonal structure": {"motion": "The threefold oxygens go back through their fluorite sites, and the same layers end polar.", "barrier_meV_per_formula_unit": {"r²SCAN+rVV10": 30.1, "PBEsol": 31.2, "LDA": 28.4, "HSE06": 31.5}, "polarisation_uC_per_cm2": {"r²SCAN+rVV10": 36.6, "r²SCAN": 34.7, "PBEsol": 38.0, "LDA": 40.0}, "steepest_slope_as_a_field_there_and_back_MV_per_cm": {"r²SCAN+rVV10": [32.4, 24.1], "PBEsol": [25.2, 30.8]}, "reversed_state's_energy_meV_per_formula_unit": {"r²SCAN+rVV10": 0.2, "r²SCAN": 0.2, "PBEsol": 0.2, "LDA": 0.2}, "no_field": "In r²SCAN and LDA the band takes another way, or is too irregular for one.", "r²SCAN+rVV10": {"tetragonal_minimum": "a distorted one, in which only 67% of the Hf and Zr that could have eight bonds keep them", "note": "A structure on the way lies below both polar states, so they're only metastable against it.", "anions'_mean_travel_against_the_cations_A": 0.398, "effective_charge_of_an_anion_over_that_travel_e": -1.94, "images": {"charge_switched_uC_per_cm2": [0.0, 5.3, 7.2, 14.8, 22.8, 30.4, 39.2, 45.2, 57.4, 66.8, 69.0, 71.4, 73.3], "energy_meV_per_formula_unit": [0.0, 13.6, 27.6, 16.3, -5.0, -21.5, -29.9, -24.0, 12.8, 30.3, 20.0, 9.8, 0.2], "largest_force_left_eV_per_A": 0.07}}, "top": {"r²SCAN+rVV10": {"a_b_c_A": [5.23, 5.083, 5.072], "volume_per_cation_site_A3": 33.71, "by_element": {"Si": {"coordination": 4.3, "bond_A": 1.718, "bader_charge_e": 3.29}, "Zr": {"coordination": 6.4, "bond_A": 2.133, "bader_charge_e": 2.69}, "O": {"coordination": 3.0, "bond_A": 2.08, "bader_charge_e": -1.36}}, "mean_anion_shifts_from_fluorite_A": {"tetragonal_along_a": 0.335, "polar_along_c": -0.158, "antipolar_along_c": -0.154}}, "gap_eV": {"r²SCAN+rVV10": 4.32, "HSE06": 5.45}}}, "with the layers changing roles": {"motion": "The spacer layers turn polar as the polar ones turn into spacers. Halfway is the Pbcn structure, or the tetragonal one where the antipolar shift vanishes.", "barrier_meV_per_formula_unit": {"r²SCAN+rVV10": 23.8, "r²SCAN": 25.0, "PBEsol": 21.7, "LDA": 19.0, "HSE06": 26.5}, "polarisation_uC_per_cm2": {"r²SCAN+rVV10": 41.1, "r²SCAN": 39.1, "PBEsol": 42.2, "LDA": 44.2}, "steepest_slope_as_a_field_there_and_back_MV_per_cm": {"r²SCAN+rVV10": [7.4, 17.3], "r²SCAN": [7.5, 18.2], "PBEsol": [7.9, 16.4], "LDA": [6.4, 15.4]}, "reversed_state's_energy_meV_per_formula_unit": {"r²SCAN+rVV10": -1.4, "r²SCAN": 0.3, "PBEsol": -3.3, "LDA": -4.0}, "antipolar_shift_near_halfway_A": {"r²SCAN+rVV10": 0.07, "r²SCAN": 0.07, "PBEsol": 0.06, "LDA": 0.07}, "r²SCAN+rVV10": {"anions'_mean_travel_against_the_cations_A": 0.444, "effective_charge_of_an_anion_over_that_travel_e": -1.94, "images": {"charge_switched_uC_per_cm2": [0.0, 3.8, 9.5, 14.8, 23.1, 43.9, 49.6, 58.4, 62.2, 64.5, 72.7, 75.6, 82.1], "energy_meV_per_formula_unit": [0.0, 1.9, 9.7, 17.1, 20.7, 18.9, 21.4, 24.0, 23.8, 23.1, 18.1, 7.6, -1.4], "largest_force_left_eV_per_A": 0.06}}, "top": {"r²SCAN+rVV10": {"a_b_c_A": [5.252, 5.055, 5.059], "volume_per_cation_site_A3": 33.58, "by_element": {"Si": {"coordination": 5.3, "bond_A": 1.806, "bader_charge_e": 3.29}, "Zr": {"coordination": 6.2, "bond_A": 2.125, "bader_charge_e": 2.69}, "O": {"coordination": 3.0, "bond_A": 2.089, "bader_charge_e": -1.36}}, "mean_anion_shifts_from_fluorite_A": {"tetragonal_along_a": 0.345, "polar_along_c": -0.113, "antipolar_along_c": 0.128}}, "gap_eV": {"r²SCAN+rVV10": 4.42, "HSE06": 5.56}}}, "across the cation planes": {"motion": "The threefold oxygens go on through a plane of cations, by the Pbcm structure. That moves charge the opposite way to the other two routes.", "barrier_meV_per_formula_unit": {"r²SCAN+rVV10": 142.1, "r²SCAN": 149.5, "PBEsol": 145.9, "LDA": 147.8, "HSE06": 167.0}, "polarisation_uC_per_cm2": {"r²SCAN+rVV10": 84.0, "r²SCAN": 85.2, "PBEsol": 83.2, "LDA": 83.2}, "steepest_slope_as_a_field_there_and_back_MV_per_cm": {"r²SCAN+rVV10": [17.4, 17.4], "r²SCAN": [17.0, 17.1], "PBEsol": [14.9, 15.1], "LDA": [15.3, 15.7]}, "reversed_state's_energy_meV_per_formula_unit": {"r²SCAN+rVV10": 0.0, "r²SCAN": 0.0, "PBEsol": 0.0, "LDA": 0.0}, "r²SCAN+rVV10": {"anions'_mean_travel_against_the_cations_A": 0.87, "effective_charge_of_an_anion_over_that_travel_e": -2.03, "images": {"charge_switched_uC_per_cm2": [0.0, 5.6, 14.2, 28.9, 43.2, 61.3, 84.0, 96.5, 111.0, 125.5, 139.6, 154.2, 162.6, 167.9], "energy_meV_per_formula_unit": [0.0, 21.7, 31.3, 54.4, 95.2, 127.0, 142.1, 137.2, 121.0, 93.6, 52.9, 30.9, 21.8, 0.0], "largest_force_left_eV_per_A": 0.05}}, "top": {"r²SCAN+rVV10": {"a_b_c_A": [5.296, 4.961, 5.056], "volume_per_cation_site_A3": 33.21, "by_element": {"Si": {"coordination": 4.0, "bond_A": 1.664, "bader_charge_e": 3.28}, "Zr": {"coordination": 6.2, "bond_A": 2.13, "bader_charge_e": 2.67}, "O": {"coordination": 2.8, "bond_A": 2.06, "bader_charge_e": -1.36}}, "mean_anion_shifts_from_fluorite_A": {"tetragonal_along_a": 0.375, "polar_along_c": 0.632, "antipolar_along_c": 0.632}}, "gap_eV": {"r²SCAN+rVV10": 4.21, "HSE06": 5.26}}}}, "easiest_uniform_route": {"r²SCAN+rVV10": "with the layers changing roles", "PBEsol": "with the layers changing roles", "LDA": "with the layers changing roles", "HSE06": "with the layers changing roles"}, "lowest_free_path_found": {"search": "PET-MAD relaxed 14 paths, towards 3 reversed states. The one that was kept, by its r²SCAN+rVV10 top, began as the route by the tetragonal structure, taken as a moving front. It has 3 high summits in PET-MAD, of which r²SCAN+rVV10 refined 1.", "barrier_meV_per_formula_unit": {"r²SCAN+rVV10": 13.0, "r²SCAN": 11.2, "PBEsol": 13.2, "LDA": 1.2, "HSE06": 18.4}, "PET-MAD": {"deepest_well_on_the_way_under_both_polar_states_meV_per_formula_unit": 26}, "r²SCAN+rVV10": {"barrier_eV_per_cell": 0.42, "barrier_over_the_lowest_uniform_one": 0.55, "rows_of_oxygen_at_the_top": {"under a fifth of the way": 0, "on their way": 8, "over four fifths of the way": 0}}, "top": {"r²SCAN+rVV10": {"a_b_c_A": [5.194, 5.075, 5.073], "volume_per_cation_site_A3": 33.43, "by_element": {"Si": {"coordination": 4.4, "bond_A": 1.732, "bader_charge_e": 3.29}, "Zr": {"coordination": 6.4, "bond_A": 2.141, "bader_charge_e": 2.69}, "O": {"coordination": 3.0, "bond_A": 2.09, "bader_charge_e": -1.36}}, "mean_anion_shifts_from_fluorite_A": {"tetragonal_along_a": 0.298, "polar_along_c": 0.009, "antipolar_along_c": -0.038}}, "gap_eV": {"r²SCAN+rVV10": 4.46, "HSE06": 5.61}}}, "changes": {"from": "ZrO2 with Si on 6.25% of the cation sites, stress-free", "the barrier to uniform reversal with the layers changing roles, in meV per formula unit": {"r²SCAN+rVV10": 10.7, "r²SCAN": 7.8, "PBEsol": 5.8, "LDA": 6.9, "HSE06": 12.1, "methods_agree_on_the_sign": "yes", "note": "The other case's record lists a doubt on this."}, "the barrier to uniform reversal across the cation planes, in meV per formula unit": {"r²SCAN+rVV10": -26.2, "r²SCAN": -30.9, "PBEsol": -23.6, "LDA": -18.5, "HSE06": -31.9, "methods_agree_on_the_sign": "yes"}, "the barrier on the lowest free path found, in meV per formula unit": {"r²SCAN+rVV10": 8.6, "r²SCAN": 7.3, "PBEsol": 7.5, "LDA": 0.2, "HSE06": 13.9, "methods_agree_on_the_sign": "too close to tell", "note": "The other case's record lists a doubt on this. The two paths lead to different reversed states, by different routes, which the methods can rank differently."}, "the polarisation that reverses across the cation planes, in μC/cm²": {"r²SCAN+rVV10": 4.1, "r²SCAN": 3.9, "PBEsol": 4.2, "LDA": 4.4, "methods_agree_on_the_sign": "yes"}}, "r²SCAN+rVV10_structure_at_the_top_with_the_layers_changing_roles": {"cell_A": [[10.505, 0.0, 0.0], [0.0, 10.109, 0.0], [0.0, 0.0, 10.118]], "fractional_positions": {"Si": "0.0201 0.0057 0.0207; 0.9624 0.2356 0.2632", "Zr": "0.0135 0.0029 0.5087; 0.9912 0.2512 0.7736; 0.0107 0.4743 0.0383; 0.0127 0.4983 0.5151; 0.9875 0.7497 0.2607; 0.9975 0.7587 0.7810; 0.2426 0.0073 0.2632; 0.2409 0.9925 0.7668; 0.2540 0.2435 0.0247; 0.2627 0.2630 0.5250; 0.2525 0.5029 0.2768; 0.2352 0.4923 0.7772; 0.2493 0.7434 0.0175; 0.2527 0.7566 0.5188; 0.5003 0.9950 0.0168; 0.5121 0.9938 0.5229; 0.4942 0.2507 0.2732; 0.4925 0.2576 0.7712; 0.5012 0.4957 0.0207; 0.5167 0.4991 0.5233; 0.4902 0.7526 0.2740; 0.4946 0.7520 0.7682; 0.7401 0.9876 0.2670; 0.7468 0.9974 0.7711; 0.7481 0.2447 0.0158; 0.7681 0.2535 0.5185; 0.7467 0.4971 0.2655; 0.7477 0.4976 0.7738; 0.7451 0.7476 0.0175; 0.7684 0.7524 0.5264", "O": "0.1631 0.0797 0.0918; 0.0702 0.1321 0.3445; 0.1655 0.1147 0.6198; 0.0687 0.0939 0.8787; 0.0826 0.3275 0.1633; 0.1675 0.3966 0.4138; 0.1057 0.3687 0.6510; 0.1390 0.3566 0.9021; 0.1505 0.6055 0.1322; 0.0952 0.6321 0.3829; 0.1680 0.6148 0.6314; 0.0851 0.6038 0.8859; 0.0704 0.8692 0.1182; 0.1476 0.8839 0.3871; 0.1040 0.8709 0.6369; 0.1552 0.8520 0.8789; 0.4043 0.1307 0.1299; 0.3283 0.1501 0.3696; 0.4207 0.1467 0.6179; 0.3330 0.1366 0.8707; 0.3445 0.3767 0.1476; 0.4093 0.3856 0.3960; 0.3597 0.3918 0.6496; 0.3893 0.3770 0.8995; 0.4025 0.6302 0.1304; 0.3424 0.6445 0.3769; 0.4191 0.6483 0.6161; 0.3413 0.6312 0.8763; 0.3376 0.8732 0.1432; 0.3973 0.8909 0.3900; 0.3561 0.8883 0.6404; 0.3957 0.8792 0.8914; 0.6592 0.1052 0.1215; 0.5860 0.1069 0.3711; 0.6720 0.1076 0.6172; 0.5853 0.1158 0.8764; 0.5987 0.3649 0.1431; 0.6586 0.3675 0.3953; 0.6111 0.3674 0.6472; 0.6419 0.3722 0.8967; 0.6538 0.6068 0.1234; 0.5920 0.6078 0.3691; 0.6670 0.6128 0.6264; 0.5902 0.6158 0.8782; 0.5893 0.8664 0.1412; 0.6471 0.8615 0.3963; 0.6098 0.8674 0.6472; 0.6471 0.8731 0.8952; 0.9239 0.1065 0.1138; 0.8363 0.1455 0.3493; 0.9208 0.1441 0.6133; 0.8256 0.1590 0.8541; 0.8497 0.3383 0.1658; 0.9265 0.3577 0.3911; 0.8585 0.3864 0.6459; 0.8905 0.3899 0.9046; 0.8987 0.6024 0.1396; 0.8457 0.6221 0.3882; 0.9205 0.6425 0.6294; 0.8366 0.6561 0.8683; 0.8290 0.8440 0.1633; 0.8975 0.8819 0.3940; 0.8606 0.8861 0.6502; 0.9127 0.9077 0.9182"}}, "notes_on_the_results": {"doubts": ["In r²SCAN the band by the tetragonal structure settled on another way than in r²SCAN+rVV10, so its top (30.1 meV per formula unit) isn't counted as this route's barrier.", "In PET-MAD the free path passes through a structure 26 meV per formula unit below both polar states. The barrier that is given counts from the start, and the climb out of that structure is larger."]}, "run_times": ["tighter r²SCAN+rVV10 relaxations of the phases in our DFT code, 4 runs (96 atoms): 51 to 124 s each on 8 vCPUs (AMD EPYC, Intel Xeon).", "one route's r²SCAN+rVV10 relaxations and elastic bands in our DFT code, with starts and steps from PET-MAD, 4 runs (96 atoms): 245 to 1,146 s each on 16 vCPUs (AMD EPYC).", "a search for paths with PET-MAD, and its r²SCAN+rVV10 saddles in our DFT code, 2 runs (96 atoms): 894 to 1,200 s each on 16 vCPUs (Intel Xeon).", "r²SCAN+rVV10 single points in our DFT code, with a search for lower electronic states and Bader charges (96 atoms): 1,734 s on 8 vCPUs (Intel Xeon).", "the phases, bands and saddle relaxed again in r²SCAN, in our DFT code, with steps from PET-MAD (96 atoms): 4,040 s on 8 vCPUs (AMD EPYC).", "tighter r²SCAN relaxations of the phases in our DFT code (96 atoms): 174 s on 8 vCPUs (AMD EPYC).", "r²SCAN single points in our DFT code, with a search for lower electronic states (96 atoms): 974 s on 8 vCPUs (Intel Xeon).", "the phases, bands and saddle relaxed again in PBEsol, in our DFT code, with steps from PET-MAD (96 atoms): 1,472 s on 8 vCPUs (Intel Xeon).", "tighter PBEsol relaxations of the phases in our DFT code (96 atoms): 141 s on 8 vCPUs (AMD EPYC).", "PBEsol single points in our DFT code, with a search for lower electronic states (96 atoms): 125 s on 8 vCPUs (AMD EPYC).", "the phases, bands and saddle relaxed again in LDA, in our DFT code, with steps from PET-MAD (96 atoms): 1,976 s on 8 vCPUs (Intel Xeon).", "tighter LDA relaxations of the phases in our DFT code (96 atoms): 321 s on 8 vCPUs (Intel Xeon).", "LDA single points in our DFT code, with a search for lower electronic states (96 atoms): 165 s on 8 vCPUs (Intel Xeon).", "HSE06 single points in our DFT code, with a search for lower electronic states (96 atoms): 2,239 s on 16 vCPUs (Intel Xeon).", "r²SCAN+rVV10 single points in our DFT code, with a search for lower electronic states and Berry phases (96 atoms): 878 s on 16 vCPUs (AMD EPYC).", "r²SCAN single points in our DFT code, with a search for lower electronic states and Berry phases (96 atoms): 1,804 s on 8 vCPUs (AMD EPYC).", "PBEsol single points in our DFT code, with a search for lower electronic states and Berry phases (96 atoms): 562 s on 8 vCPUs (Intel Xeon).", "LDA single points in our DFT code, with a search for lower electronic states and Berry phases (96 atoms): 483 s on 8 vCPUs (AMD EPYC)."]}